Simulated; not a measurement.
{"material": "amorphous Zr₇₆La₁₆Hf₈ oxide", "family": "amorphous high-κ oxides", "design": {"base": "Zr", "second": "Hf", "second_percent": 8, "third": "La", "third_percent": 16, "fourth": null, "fourth_percent": 0, "nitrogen": 0}, "nominal_atomic_percent": {"Hf": 2.74, "La": 5.48, "O": 65.75, "Zr": 26.03}, "method": "One cell of this glass, which learned potentials quenched from the melt and DFT then relaxed. One cell's values scatter about the glass's. Springs kept the hot anions from pairing. So fast a quench leaves more disorder than a real glass has, and the composition may really crystallise or unmix. VASP then calculated the cells in r²SCAN+rVV10 at one k-point, without spin. A learned potential proposes how the ions follow a strain or a field, and directions in which it slides are pinned. That can leave one cell's modulus a fifth too high. The moduli are Voigt's averages, an upper bound. Neighbours are counted within 1.32 times the cation's usual distance to its three nearest anions, and their means are over the cations. The mean bond length averages each kind of bond's median. The formation energy is from the elements' crystals and molecules, with no correction. The electrons' responses are plain r²SCAN's. The spectrum is of independent electrons on a finer mesh, with the empty bands raised by HSE06's shift. Tauc's line is fitted where α is 30,000 to 200,000 per cm, and no gap is given where it ends well below the cells' lowest transitions. The index is at 633 nm, from ε∞ in a finite field, with that spectrum's dispersion.", "check_against_measurements": {"summary": "Against measurements on dense films and bulk glasses of oxides and oxynitrides, this method's mean error, and its root-mean-square error in a change, were: density 1% low and 5% (45 cases); Young's modulus 18% low and 21% (29 cases); index 1% high and 3% (34 cases); dielectric constant κ 3% low and 37% (76 cases); Tauc gap 13% low and 23% (31 cases, and 1 with no value). Over amorphous materials of all sorts, they were 1% high and 2% for 50 bond lengths, and 1% high and 13% for 53 coordination numbers. No formation energy or thermal conductivity was compared.", "properties": {"density": {"bar": "met", "least_change_taken_as_resolved": "12%"}, "Young's modulus": {"bar": "missed, with an error in a change of 21% (23% among films), against a bar of 11% and 64% for predicting no change", "least_change_taken_as_resolved": "26%"}, "refractive index": {"bar": "missed, with an error in a change of 4.1% among films, against a bar of 3.5% and 19% for predicting no change", "least_change_taken_as_resolved": "7%"}, "dielectric constant κ": {"bar": "missed, with an error in a change of 37% (45% among films), against a bar of 15% and 90% for predicting no change", "least_change_taken_as_resolved": "57%"}, "Tauc gap": {"bar": "missed, with an error in a change of 23%, against a bar of 9% and 39% for predicting no change", "least_change_taken_as_resolved": "26%"}, "mean bond length": {"bar": "missed, with an error in a change of 2.7% among films, against a bar of 2% and 22% for predicting no change", "least_change_taken_as_resolved": "4%"}, "mean coordination number": {"bar": "missed, with an error in a change of 13% (15% among films), against a bar of 10% and 69% for predicting no change", "least_change_taken_as_resolved": "17%"}}}, "known_limit": "In the comparison with measurements, five of nine films with much La or Zr had a calculated κ of 1.6 to 1.8 times the measured one, though two of LaLuO₃ had a third too little. So a rise in κ that comes from adding either may not be real.", "atoms_in_the_cell": {"Hf": 2, "La": 6, "O": 67, "Zr": 27}, "density_g_per_cm3": 5.926, "youngs_modulus_gpa": 124.2, "mean_coordination": 6.657, "mean_bond_length_angstrom": 2.203, "formation_energy_ev_per_atom": -3.701, "static_dielectric_constant": 23.942, "refractive_index": 2.169, "tauc_gap_ev": 5.033, "bulk_modulus_gpa": 130.474, "shear_modulus_gpa": 46.297, "electronic_dielectric_constant": 4.549, "hse06_gap_between_levels_at_gamma_ev": 5.095, "failures": [], "structure_from_the_learned_potential": {"cubic_cell_side_angstrom": 11.016, "positions_angstrom": {"Hf": [[10.177, 0.127, 9.88], [6.66, 9.18, 9.707]], "La": [[10.016, 3.658, 10.675], [1.243, 10.85, 5.176], [8.366, 11.015, 5.626], [4.569, 5.323, 6.611], [10.174, 2.229, 3.116], [5.001, 10.35, 3.568]], "O": [[9.291, 4.138, 8.34], [1.322, 9.293, 6.964], [7.878, 2.906, 3.98], [3.611, 1.475, 8.646], [10.832, 6.43, 1.686], [4.885, 7.579, 6.913], [6.783, 6.433, 4.715], [2.368, 5.284, 10.542], [5.623, 3.946, 3.465], [8.023, 10.71, 10.346], [10.867, 6.487, 7.302], [6.65, 5.993, 1.876], [3.205, 4.053, 2.152], [6.024, 0.671, 5.456], [9.727, 3.961, 5.73], [6.558, 9.782, 7.678], [2.472, 7.422, 9.068], [8.357, 1.952, 7.082], [10.533, 1.898, 9.172], [8.864, 8.217, 2.542], [1.146, 10.811, 10.214], [5.307, 10.766, 10.201], [8.839, 3.766, 1.674], [5.588, 2.96, 0.485], [8.468, 5.751, 10.446], [3.054, 0.123, 1.191], [5.13, 7.939, 10.447], [7.716, 8.121, 0.182], [6.668, 9.682, 2.203], [4.799, 7.888, 2.886], [4.205, 1.548, 3.236], [10.343, 9.166, 5.236], [8.747, 7.851, 6.873], [0.794, 4.04, 3.966], [2.346, 6.363, 6.735], [10.873, 5.808, 9.828], [7.918, 2.717, 10.01], [10.301, 9.327, 0.688], [1.219, 0.842, 2.83], [0.788, 3.296, 1.441], [3.713, 9.951, 8.329], [7.075, 7.333, 8.79], [10.32, 1.278, 5.32], [1.165, 9.024, 3.094], [3.299, 9.163, 5.085], [3.803, 5.997, 4.38], [5.818, 4.708, 9.259], [1.106, 1.303, 7.036], [9.604, 6.176, 4.604], [9.793, 10.556, 7.891], [2.979, 2.255, 10.905], [6.251, 3.574, 6.152], [4.668, 5.612, 0.423], [2.3, 8.846, 0.506], [2.749, 6.586, 1.968], [6.089, 1.737, 8.492], [9.12, 11.008, 3.31], [9.885, 8.099, 9.298], [6.83, 9.022, 4.812], [10.093, 0.813, 0.829], [7.559, 5.462, 7.04], [3.227, 4.222, 8.404], [7.315, 1.232, 1.525], [3.685, 1.036, 6.098], [3.482, 3.493, 5.656], [0.92, 3.957, 7.2], [1.108, 6.611, 4.147]], "Zr": [[6.914, 7.751, 3.005], [3.03, 8.33, 7.288], [1.495, 5.63, 8.594], [6.837, 7.815, 6.452], [7.911, 4.676, 5.106], [10.465, 8.759, 7.396], [4.025, 3.965, 10.329], [3.153, 0.162, 10.124], [6.601, 1.369, 10.571], [2.611, 2.514, 7.23], [4.641, 5.501, 2.592], [0.311, 5.254, 5.555], [7.34, 3.394, 8.112], [5.013, 2.423, 4.903], [9.729, 7.36, 0.199], [10.327, 2.42, 7.115], [10.448, 7.82, 3.717], [5.072, 0.291, 7.495], [1.286, 5.064, 2.29], [3.232, 7.231, 10.981], [7.056, 3.165, 2.094], [2.643, 2.076, 1.901], [8.539, 10.346, 1.597], [6.488, 6.281, 10.606], [2.856, 7.672, 3.798], [1.087, 10.225, 1.379], [9.052, 6.215, 8.378]]}}, "structure_relaxed_by_dft": {"cubic_cell_side_angstrom": 10.981, "positions_angstrom": {"Hf": [[10.134, 0.116, 9.849], [6.64, 9.147, 9.665]], "La": [[9.992, 3.646, 10.662], [1.241, 10.823, 5.161], [8.341, 10.976, 5.611], [4.564, 5.286, 6.628], [10.134, 2.225, 3.116], [4.991, 10.323, 3.55]], "O": [[9.263, 4.131, 8.303], [1.325, 9.282, 6.961], [7.82, 2.847, 3.979], [3.599, 1.445, 8.617], [10.816, 6.42, 1.687], [4.877, 7.542, 6.902], [6.758, 6.412, 4.676], [2.336, 5.259, 10.528], [5.613, 3.949, 3.472], [7.995, 10.677, 10.299], [10.83, 6.477, 7.288], [6.646, 5.949, 1.86], [3.209, 4.046, 2.127], [5.998, 0.658, 5.438], [9.691, 3.94, 5.685], [6.544, 9.746, 7.637], [2.454, 7.393, 9.031], [8.316, 1.94, 7.076], [10.488, 1.901, 9.157], [8.85, 8.173, 2.488], [1.134, 10.787, 10.181], [5.299, 10.719, 10.174], [8.824, 3.778, 1.705], [5.559, 2.949, 0.496], [8.439, 5.734, 10.417], [3.05, 0.112, 1.208], [5.107, 7.913, 10.392], [7.668, 8.091, 0.184], [6.648, 9.652, 2.182], [4.788, 7.852, 2.854], [4.221, 1.56, 3.202], [10.32, 9.133, 5.225], [8.717, 7.84, 6.856], [0.806, 4.019, 3.959], [2.325, 6.339, 6.7], [10.824, 5.811, 9.807], [7.883, 2.733, 10.005], [10.266, 9.325, 0.659], [1.221, 0.841, 2.837], [0.793, 3.281, 1.424], [3.714, 9.897, 8.307], [7.053, 7.299, 8.754], [10.289, 1.282, 5.315], [1.169, 8.997, 3.075], [3.303, 9.136, 5.076], [3.792, 5.98, 4.374], [5.789, 4.682, 9.218], [1.093, 1.292, 7.031], [9.572, 6.172, 4.59], [9.768, 10.534, 7.863], [2.975, 2.229, 10.865], [6.237, 3.561, 6.136], [4.648, 5.603, 0.422], [2.311, 8.848, 0.471], [2.736, 6.58, 1.956], [6.067, 1.725, 8.48], [9.116, 10.943, 3.307], [9.837, 8.097, 9.278], [6.822, 8.995, 4.773], [10.04, 0.841, 0.816], [7.524, 5.457, 7.001], [3.204, 4.198, 8.388], [7.29, 1.23, 1.537], [3.66, 1.028, 6.065], [3.474, 3.484, 5.638], [0.913, 3.946, 7.186], [1.109, 6.592, 4.135]], "Zr": [[6.903, 7.731, 2.974], [3.021, 8.296, 7.246], [1.48, 5.61, 8.571], [6.817, 7.778, 6.415], [7.878, 4.653, 5.081], [10.44, 8.727, 7.374], [4.003, 3.946, 10.312], [3.143, 0.12, 10.096], [6.574, 1.362, 10.548], [2.598, 2.497, 7.212], [4.639, 5.494, 2.592], [0.312, 5.242, 5.536], [7.31, 3.387, 8.101], [5.004, 2.412, 4.884], [9.692, 7.333, 0.209], [10.283, 2.412, 7.11], [10.419, 7.799, 3.697], [5.056, 0.283, 7.466], [1.291, 5.047, 2.274], [3.22, 7.214, 10.937], [7.028, 3.176, 2.088], [2.643, 2.069, 1.893], [8.515, 10.332, 1.585], [6.46, 6.26, 10.574], [2.854, 7.648, 3.777], [1.083, 10.204, 1.38], [9.011, 6.207, 8.362]]}}, "run_times": ["melt and quench on the learned potential PET-MAD-S 1.6 (with VASP's single points, to correct its pressure), 6 runs (97 to 102 atoms): 5,313 to 10,795 s each on 4 vCPUs (AMD EPYC).", "r²SCAN+rVV10 relaxation in VASP, 6 runs (97 to 102 atoms): 318 to 2,179 s each on 16 vCPUs (AMD EPYC, Intel Xeon).", "r²SCAN response to a field in VASP, 4 runs (97 to 102 atoms): 1,966 to 3,064 s each on 16 vCPUs (AMD EPYC, Intel Xeon).", "r²SCAN response to a field in VASP (again, by damped steps, as the Born charges had missed their sum rule) (102 atoms): 4,430 s on 16 vCPUs (AMD EPYC).", "r²SCAN+rVV10 force constants in VASP, 4 runs (97 to 102 atoms): 673 to 971 s each on 16 vCPUs (AMD EPYC).", "r²SCAN+rVV10 elastic constants in VASP, 6 runs (97 to 102 atoms): 954 to 1,754 s each on 16 vCPUs (AMD EPYC, Intel Xeon).", "HSE06 levels in VASP, 4 runs (97 to 102 atoms): 189 to 1,010 s each on 16 vCPUs (AMD EPYC).", "r²SCAN optical spectrum in VASP, 4 runs (97 to 102 atoms): 680 to 1,266 s each on 16 vCPUs (AMD EPYC, Intel Xeon)."]}